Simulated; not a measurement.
{"formula": "C10H10Br6CuN2", "space_group": "P-1", "property": "electric field gradients and quadrupole couplings", "method": {"name": "r²SCAN+rVV10", "program": "dft", "known_error": "In our tests on 74 crystals, none a known magnet or with a U, 83 quadrupole couplings lay typically 10% from the measured ones, but small ones can be far off, and in four salts with nearly degenerate d orbitals Fe's Mössbauer splittings were mostly 1.6 to 3 times too large."}, "notes": ["The gradients are for atoms at rest. Vzz is the tensor's principal value of largest size. A coupling is the size of eQVzz/h, for the isotope's tabulated quadrupole moment Q (Stone, IAEA, INDC(NDS)-0833, 2021). A site's number counts its element's sites in the structure's order.", "The gradients are those of the magnetic state, whose order, uneven filling of the orbitals or slight distortion can give a site a gradient or an asymmetry that the structure's symmetry forbids. Where it makes a site's atoms differ, the largest is given. An NQR line leaves out the hyperfine field of that order, which would split it.", "Our tests had no ²H, and no ¹⁴N in a molecule. Where water or a CH₃, NH₃ or NH₄ group turns, a measured coupling is an average, and can be far smaller.", "The remaining notes are on the crystal's structure and ground state.", "r²SCAN binds monovalent Cu in halides too weakly against divalent Cu and the metal, by 0.3 to 0.5 eV for each Cu atom in our tests against measurement. So it makes the real CuCl, CuBr and CuI unstable, and halides with less Cu too stable.", "Without a U, the gap in r²SCAN+rVV10 of a compound with moments on an open d shell can be several times too narrow.", "r²SCAN+rVV10 can choose the wrong magnetic order, or give one to a crystal that really has none."], "caution": "The crystal's structure or ground state is in some doubt; see the notes after the results.", "values": {"sites": {"N1": {"Vzz_1e21_V_per_m2": 1.83, "asymmetry": 0.7, "isotope": "14N", "quadrupole_coupling_size_MHz": 0.907, "highest_NQR_line_MHz": 0.839}, "N2": {"Vzz_1e21_V_per_m2": 1.89, "asymmetry": 0.52, "isotope": "14N", "quadrupole_coupling_size_MHz": 0.935, "highest_NQR_line_MHz": 0.823}, "H1": {"Vzz_1e21_V_per_m2": 2.95, "asymmetry": 0.12, "isotope": "2H", "quadrupole_coupling_size_MHz": 0.204, "highest_NQR_line_MHz": 0.159}, "H2": {"Vzz_1e21_V_per_m2": 2.76, "asymmetry": 0.06, "isotope": "2H", "quadrupole_coupling_size_MHz": 0.191, "highest_NQR_line_MHz": 0.146}, "H3": {"Vzz_1e21_V_per_m2": 2.83, "asymmetry": 0.06, "isotope": "2H", "quadrupole_coupling_size_MHz": 0.195, "highest_NQR_line_MHz": 0.149}, "H4": {"Vzz_1e21_V_per_m2": 2.75, "asymmetry": 0.06, "isotope": "2H", "quadrupole_coupling_size_MHz": 0.19, "highest_NQR_line_MHz": 0.145}, "H5": {"Vzz_1e21_V_per_m2": 2.77, "asymmetry": 0.09, "isotope": "2H", "quadrupole_coupling_size_MHz": 0.191, "highest_NQR_line_MHz": 0.148}, "H6": {"Vzz_1e21_V_per_m2": 2.86, "asymmetry": 0.11, "isotope": "2H", "quadrupole_coupling_size_MHz": 0.198, "highest_NQR_line_MHz": 0.154}, "H7": {"Vzz_1e21_V_per_m2": 2.66, "asymmetry": 0.04, "isotope": "2H", "quadrupole_coupling_size_MHz": 0.184, "highest_NQR_line_MHz": 0.14}, "H8": {"Vzz_1e21_V_per_m2": 2.8, "asymmetry": 0.05, "isotope": "2H", "quadrupole_coupling_size_MHz": 0.194, "highest_NQR_line_MHz": 0.148}, "H9": {"Vzz_1e21_V_per_m2": 2.81, "asymmetry": 0.08, "isotope": "2H", "quadrupole_coupling_size_MHz": 0.194, "highest_NQR_line_MHz": 0.15}, "H10": {"Vzz_1e21_V_per_m2": 2.73, "asymmetry": 0.05, "isotope": "2H", "quadrupole_coupling_size_MHz": 0.189, "highest_NQR_line_MHz": 0.144}, "Cu": {"Vzz_1e21_V_per_m2": -13.4, "asymmetry": 0.07, "Vzz_axis": "at 64° to its shortest bond (to Br)", "isotope": "63Cu", "quadrupole_coupling_size_MHz": 71.2, "highest_NQR_line_MHz": 35.6}, "C1": {"Vzz_1e21_V_per_m2": -3.54, "asymmetry": 0.64}, "C2": {"Vzz_1e21_V_per_m2": 3.18, "asymmetry": 0.21}, "C3": {"Vzz_1e21_V_per_m2": -3.18, "asymmetry": 0.73}, "C4": {"Vzz_1e21_V_per_m2": -3.5, "asymmetry": 0.65}, "C5": {"Vzz_1e21_V_per_m2": -2.82, "asymmetry": 0.23}, "C6": {"Vzz_1e21_V_per_m2": 4.2, "asymmetry": 0.23}, "C7": {"Vzz_1e21_V_per_m2": 4.25, "asymmetry": 0.26}, "C8": {"Vzz_1e21_V_per_m2": -2.87, "asymmetry": 0.31}, "C9": {"Vzz_1e21_V_per_m2": 3.12, "asymmetry": 0.2}, "C10": {"Vzz_1e21_V_per_m2": -3.22, "asymmetry": 0.8}, "Br1": {"Vzz_1e21_V_per_m2": 24.8, "asymmetry": 0.27, "isotope": "79Br", "quadrupole_coupling_size_MHz": 185, "highest_NQR_line_MHz": 93.7}, "Br2": {"Vzz_1e21_V_per_m2": 26.9, "asymmetry": 0.27, "isotope": "79Br", "quadrupole_coupling_size_MHz": 200, "highest_NQR_line_MHz": 101}, "Br3": {"Vzz_1e21_V_per_m2": 80.5, "asymmetry": 0.12, "isotope": "79Br", "quadrupole_coupling_size_MHz": 601, "highest_NQR_line_MHz": 301}, "Br4": {"Vzz_1e21_V_per_m2": 25.1, "asymmetry": 0.28, "isotope": "79Br", "quadrupole_coupling_size_MHz": 187, "highest_NQR_line_MHz": 94.8}, "Br5": {"Vzz_1e21_V_per_m2": 80.1, "asymmetry": 0.1, "isotope": "79Br", "quadrupole_coupling_size_MHz": 598, "highest_NQR_line_MHz": 300}, "Br6": {"Vzz_1e21_V_per_m2": 25.8, "asymmetry": 0.19, "isotope": "79Br", "quadrupole_coupling_size_MHz": 193, "highest_NQR_line_MHz": 96.8}}}, "structure": {"cell": {"a": 6.5, "b": 8.492, "c": 15.915, "alpha": 89.82, "beta": 89.52, "gamma": 78.11}, "sites": [["N", "2i", 0.0946, 0.3559, 0.1323], ["N", "2i", 0.3994, 0.641, 0.5994], ["H", "2i", 0.0179, 0.5395, 0.8649], ["H", "2i", 0.0896, 0.7662, 0.7966], ["H", "2i", 0.181, 0.9754, 0.1967], ["H", "2i", 0.1932, 0.5974, 0.5086], ["H", "2i", 0.2802, 0.4742, 0.0596], ["H", "2i", 0.3314, 0.5776, 0.6433], ["H", "2i", 0.3398, 0.1312, 0.5622], ["H", "2i", 0.359, 0.7437, 0.3976], ["H", "2i", 0.3941, 0.3131, 0.3108], ["H", "2i", 0.483, 0.0265, 0.8823], ["Cu", "2i", 0.1975, 0.2826, 0.7585], ["C", "2i", 0.0591, 0.2229, 0.1707], ["C", "2i", 0.21, 0.083, 0.1663], ["C", "2i", 0.2698, 0.3606, 0.0883], ["C", "2i", 0.3242, 0.6544, 0.5208], ["C", "2i", 0.3461, 0.209, 0.4333], ["C", "2i", 0.3958, 0.0819, 0.122], ["C", "2i", 0.4149, 0.1951, 0.5159], ["C", "2i", 0.4236, 0.2221, 0.0825], ["C", "2i", 0.4171, 0.7356, 0.4614], ["C", "2i", 0.4406, 0.294, 0.3756], ["Br", "2i", 0.0214, 0.4228, 0.6406], ["Br", "2i", 0.0904, 0.2477, 0.9], ["Br", "2i", 0.1286, 0.1116, 0.3961], ["Br", "2i", 0.2526, 0.0133, 0.7104], ["Br", "2i", 0.3344, 0.7741, 0.9825], ["Br", "2i", 0.4226, 0.4645, 0.788]], "relaxed_in": "r²SCAN+rVV10", "starting_structure": "a measured one from the Crystallography Open Database"}, "ground_state": {"method": "r²SCAN+rVV10", "program": "dft", "energy_above_hull_meV_per_atom": 204, "magnetic_order": "ferromagnetic", "kind_of_order_is_decided_in_this_method": false}, "notes_on_the_results": {"notes": ["By Löwdin's projections, Cu's d orbitals hold 9.49 electrons, and dxy + dx²−y² − (dxz + dyz)/2 − dz² is −0.46, with z along the axis of Vzz. These counts move charge from anions to cations, so they compare only between sites with like neighbours, and to about 0.03 electron. A positive imbalance makes Vzz more positive, but uneven p orbitals, which aren't counted, often outweigh it.", "The remaining notes are on the crystal's structure and ground state.", "The magnetic order is undecided, since the lowest states are too close to rank with confidence.", "The gap depends on the order: in r²SCAN+rVV10 and on the same k-points, another state, with opposed spins and no net moment, has a gap that is 0.05 eV wider."]}, "run_times": {"this_property": ["r²SCAN+rVV10 single point with electric field gradients (58 atoms, 48 k-points, spin-polarised): 2.7 min on 16 vCPUs (Intel Xeon).", "r²SCAN+rVV10 single point (58 atoms, 48 k-points, spin-polarised): 2.9 min on 16 vCPUs (Intel Xeon).", "Together these used 90 vCPU-minutes."]}}